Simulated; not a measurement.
{"formula": "Mg3Rh2Pt", "space_group": "P4/mmm", "property": "electric field gradients and quadrupole couplings", "method": {"name": "r²SCAN", "program": "dft", "known_error": "These runs use's own PAW data, which differ from the ground state's."}, "notes": ["The gradients are for atoms at rest. Vzz is the tensor's principal value of largest size. A coupling is the size of eQVzz/h, for the isotope's tabulated quadrupole moment Q (Stone, IAEA, INDC(NDS)-0833, 2021). A site's number counts its element's sites in the structure's order.", "Spin–orbit coupling is left out, which can move the gradients at and beside Pt. In our tests it moved some heavy elements' by next to nothing, and Bi's in Bi₂Se₃ by over half.", "We haven't compared a gradient at Pt with measurement, so the known error doesn't cover it."], "caution": "Some of these results are doubtful; see the notes after them.", "structure": {"cell": {"a": 3.105, "c": 9.286}, "sites": [["Mg", "1a", 0, 0, 0], ["Mg", "2g", 0, 0, 0.3273], ["Rh", "2h", 0.5, 0.5, 0.1647], ["Pt", "1d", 0.5, 0.5, 0.5]], "relaxed_in": "r²SCAN", "starting_structure": "a calculated one from the Alexandria database"}, "values": {"sites": {"Mg1": {"Vzz_1e21_V_per_m2": 0.03}, "Mg2": {"Vzz_1e21_V_per_m2": 0.05, "asymmetry": 0.0, "isotope": "25Mg", "quadrupole_coupling_size_MHz": 0.227, "highest_NQR_line_MHz": 0.068}, "Rh": {"Vzz_1e21_V_per_m2": 0.63, "asymmetry": 0.0}, "Pt": {"Vzz_1e21_V_per_m2": -7.34, "asymmetry": 0.0, "Vzz_axis": "along c"}}}, "ground_state": {"method": "r²SCAN", "program": "dft", "energy_above_hull_meV_per_atom": 20, "magnetic_order": "none"}, "notes_on_the_results": {"notes": ["By Löwdin's projections in the DFT code, Pt's d orbitals hold 9.40 electrons, and dxy + dx²−y² − (dxz + dyz)/2 − dz² is −0.01, with z along the axis of Vzz. These counts move charge from anions to cations, so they compare only between sites with like neighbours, and to about 0.03 electron. A positive imbalance makes Vzz more positive, but uneven p orbitals, which aren't counted, often outweigh it.", "The gradient at Pt is what is left of large parts that cancel.", "At Mg1, Mg2 and Rh, a coarser mesh of k-points may change the gradient by up to a quarter, or by 0.04 × 10²¹ V/m² where it is small.", "At Mg1 the asymmetry comes out as 0.00, and 25Mg's coupling and highest NQR line as 0.166 and 0.05 MHz. Only Vzz is given as a value, and it shows only that the gradient is near zero, since in a metal so small a one may be mostly the k-mesh's noise.", "The remaining notes are on the crystal's structure and ground state.", "The crystal lies 20 meV per atom above another structure of this formula, one built by analogy with a form of Rh₂PtZn₃, in space group P-3m1."]}, "run_times": {"this_property": ["r²SCAN single point with electric field gradients (6 atoms, 4,332 k-points): 82 s on 4 vCPUs (Intel Xeon).", "r²SCAN single point with electric field gradients on a coarser k-mesh as a check (6 atoms, 2,000 k-points): 26 s on 4 vCPUs (Intel Xeon).", "r²SCAN single point (6 atoms, 968 k-points): 23 s on 4 vCPUs (Intel Xeon).", "Together these used 8.7 vCPU-minutes."]}}